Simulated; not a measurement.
{"formula": "Ni3CuN", "space_group": "Pm-3m", "property": "orbital make-up of the electronic states", "method": {"name": "r²SCAN, with Löwdin's projections of the states", "program": "our DFT code", "known_error": "In our tests on 61 crystals, our DFT code and VASP agreed within 0.05 eV on a centre and 1 point on a share nine times in ten, but another choice of orbitals often changes a share by 10 to 60% of itself, and typically moves a centre by 0.1 eV, or by 0.3 for an early metal's d and 0.7 for a metal's p."}, "notes": ["Our DFT code projects the states on free atoms' orbitals, made orthogonal by Löwdin's method, and our own script averages over energy, so counts and shares are approximate.", "A shell's centre is the mean energy of the middle 80% of its filled states, over all its element's atoms, and its marks are the means around their 10% and 90% points. Its count includes its share of the bonds, so a formally empty shell has one too.", "What a shell has below the lowest energy that is counted, as in the 2s bands of N, O and F, is left out, so its count can be short.", "Energies are from the Fermi level, and states are counted down to −12 eV. A shell may have gaps between its marks, so its centre is a mean and needn't be a level. Weight in a distant band can pull a mark far out, and the centre too.", "Densities of states are of both spins, and are converged to about 5%, except beside narrow peaks and in dips. Those at the Fermi level are averaged over about 0.1 eV, so beside a steep edge they take in its tail.", "The rest of the states lies in shells that aren't named, such as most elements' outer s, or in no orbital, as between the atoms. Most metals' empty p shells aren't projected on, so their neighbours' counts and shares take in part of that weight."], "caution": "The crystal's structure or ground state is in some doubt; see the notes after the results.", "values": {"filled_shells": {"Ni 3d": {"electrons_per_atom": 8.7, "centre_eV": -1.95, "lower_mark_eV": -4.4, "upper_mark_eV": -0.5}, "Cu 3d": {"electrons_per_atom": 9.8, "centre_eV": -2.27, "lower_mark_eV": -3.5, "upper_mark_eV": -1.0}, "N 2p": {"electrons_per_atom": 4.3, "centre_eV": -7.02, "lower_mark_eV": -8.4, "upper_mark_eV": -3.1}}, "states_at_the_fermi_level_per_eV_per_atom": 0.65, "mean_states_per_eV_per_atom_in_ranges_from_the_fermi_level": {"−1.5 to 0 eV": 1.88, "−0.3 to 0 eV": 0.78, "0 to 0.3 eV": 0.69, "0 to 1.5 eV": 0.31}, "shares_at_the_fermi_level_percent": {"Ni 3d": 77, "N 2p": 13, "Cu 3d": 2, "the rest": 8}, "states_at_the_fermi_level_per_eV_per_atom_of_its_element": {"Ni 3d": 0.83, "Cu 3d": 0.075, "N 2p": 0.42}}, "structure": {"cell": {"a": 3.702}, "sites": [["Ni", "3c", 0, 0.5, 0.5], ["Cu", "1a", 0, 0, 0], ["N", "1b", 0.5, 0.5, 0.5]], "relaxed_in": "r²SCAN", "starting_structure": "a calculated one from the Materials Project"}, "ground_state": {"method": "r²SCAN", "program": "our DFT code", "energy_above_hull_meV_per_atom": 0, "magnetic_order": "ferromagnetic"}, "notes_on_the_results": {"notes": ["Within 1.5 eV of the Fermi level the density of states, per eV and atom and averaged over about 0.1 eV, is highest (2.49) at −1.40 eV. Within 1.5 eV of the Fermi level it is lowest (0.12) at +1.45 eV.", "The remaining notes are on the crystal's structure and ground state.", "DFT often gives a metal weak moments that the real one lacks, so this one's may not be real."]}, "run_times": {"this_property": ["Our DFT code, r²SCAN single point with density of states (5 atoms, 10×10×10 k-mesh, 18×18×18 k-mesh for the density of states, spin-polarised): 35 s on 4 vCPUs (AMD EPYC)."]}}